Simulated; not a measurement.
{"formula": "Sr2SnGeTe5", "space_group": "Cmc2_1", "property": "Mössbauer parameters", "of": {"nucleus": "119Sn"}, "method": {"name": "r²SCAN+rVV10", "program": "dft", "known_error": "In our tests its isomer shifts missed 27 measured ones by 0.12 mm/s on average, and its splittings were typically a quarter off, and too large for tin(II)."}, "notes": ["The parameters are for atoms at rest. Velocities are for the γ ray of 23.87 keV. The splitting has the sign of eQVzz, for the excited level's tabulated quadrupole moment Q of −132 mb (Stone, IAEA, INDC(NDS)-0833, 2021).", "The isomer shift is against CaSnO₃ or SnO₂, from the density at the nucleus by a straight line that is fitted to the measured shifts of 27 sites. How well it ranks similar crystals hasn't been tested.", "Spin–orbit coupling is left out, which can move the gradients at and beside Sn and Te. In our tests it moved some heavy elements' by next to nothing, and Bi's in Bi₂Se₃ by over half."], "structure": {"cell": {"a": 4.445, "b": 20.083, "c": 13.377}, "sites": [["Sr", "4a", 0, 0.1185, 0], ["Sr", "4a", 0, 0.1227, 0.3603], ["Sn", "4a", 0, 0.2102, 0.6538], ["Ge", "4a", 0, 0.434, 0.2469], ["Te", "4a", 0, 0.0418, 0.6378], ["Te", "4a", 0, 0.2886, 0.999], ["Te", "4a", 0, 0.315, 0.3249], ["Te", "4a", 0, 0.3554, 0.6782], ["Te", "4a", 0, 0.4989, 0.9127]], "relaxed_in": "r²SCAN+rVV10", "starting_structure": "a calculated one from the Alexandria database"}, "values": {"sites": {"Sn": {"isomer_shift_mm_per_s": 3.28, "quadrupole_splitting_mm_per_s": 0.44, "Vzz_1e21_V_per_m2": -5.21, "asymmetry": 0.22, "Vzz_axis": "along b (towards a neighbouring Te)"}}}, "ground_state": {"method": "r²SCAN+rVV10", "program": "dft", "energy_above_hull_meV_per_atom": 28, "magnetic_order": "none"}, "notes_on_the_results": {"notes": ["By Löwdin's projections, Sn's valence shell holds 1.80 s and 1.97 p electrons, of which the p orbital along the axis of Vzz holds 0.68 electrons, and the two across it 0.64 each on average. These counts move charge from anions to cations, so they compare only between sites with like neighbours, and to about 0.03 electron. In our tests an imbalance of under 0.2 electron followed the gradient poorly. In a few test crystals an s electron was worth about +3.6 mm/s of shift, and a p electron −0.4."]}, "run_times": {"this_property": ["r²SCAN+rVV10 single point with electric field gradients, 2 runs (18 atoms): 36 s (144 k-points) and 78 s (432 k-points) on 16 vCPUs (AMD EPYC).", "r²SCAN+rVV10 single point (18 atoms, 144 k-points): 50 s on 16 vCPUs (AMD EPYC).", "Together these used 44 vCPU-minutes."]}}